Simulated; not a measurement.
{"formula": "Pd2Pt4In2B", "space_group": "I4/mmm", "property": "relaxed structure and formation energy", "method": {"name": "r²SCAN", "program": "our DFT code", "known_error": "On alloys and other crystals with few anions or none in our tests, it missed measured formation enthalpies by 0.05 eV per atom and volumes by 1.5% on average. Its competing phases and elements may have used any of our builds. Put on one zero, their energies agreed within 0.13 meV per atom in nine of ten, but about one magnetic run in fifty ended in another state."}, "notes": ["A learned potential took the relaxation's first steps, and DFT finished it. No distortion of lower symmetry was looked for, except any that an order of spins or orbitals brings, so the crystal may be unstable against one.", "The values with spin–orbit coupling rest on a further run, with no atom moved. All the others leave it out. In our tests on six compounds, our DFT code and VASP differed by 0.01 eV per atom on average in the coupling's effect on the formation energy.", "The hull is built from a list of measured and predicted phases of these elements, in the same method. Most of those were relaxed by a learned potential and then loosely by DFT, which in a few left the potential's cell as it was.", "In our tests the cohesive energies of 22 transition metals missed by 0.4 eV per atom on average, and a compound carries its elements' errors in proportion.", "The states at the Fermi level are averaged over about 0.1 eV.", "Our list of phases has no other structure of this formula, so none was compared."], "values": {"formation_energy_eV_per_atom": -0.522, "energy_above_hull_meV_per_atom": 0, "cohesive_energy_eV_per_atom": 5.18, "band_gap_eV": 0.0, "states_at_fermi_level_per_eV_per_atom": 0.28, "unenhanced_sommerfeld_coefficient_mJ_per_K2_per_mol_of_atoms": 0.66, "density_g_per_cm3": 14.83, "volume_Å3_per_atom": 15.35, "magnetic_order": "none", "formation_energy_with_spin_orbit_eV_per_atom": -0.493, "band_gap_with_spin_orbit_eV": 0.0, "states_at_fermi_level_with_spin_orbit_per_eV_per_atom": 0.29, "dimensions_of_bonding": 3, "is_polar": false, "nearest_neighbours_Å": {"Pt–B": 2.08, "Pd–B": 2.14, "Pd–In": 2.87}, "neighbours": {"Pd": "1 B at 2.14 Å, 8 Pt (4 at 2.85 and 4 at 2.98 Å) and 4 In at 2.87 Å", "Pt": "1 B at 2.08 Å, 4 Pt (2 at 2.81 and 2 at 2.94 Å), 4 Pd (2 at 2.85 and 2 at 2.98 Å) and 4 In at 2.92 Å", "In": "4 Pd at 2.87 Å and 8 Pt at 2.92 Å [cuboctahedron]", "B": "4 Pt at 2.08 Å and 2 Pd at 2.14 Å [BPt₄Pd₂ octahedron]"}, "lowest_mixture_of_other_formulas": [{"formula": "Pt6In2B", "space_group": "Fm-3m", "share_of_atoms": 0.667, "formation_energy_eV_per_atom": -0.464, "structure_is_from": "Alexandria"}, {"formula": "Pd6In2B", "space_group": "Fm-3m", "share_of_atoms": 0.333, "formation_energy_eV_per_atom": -0.529, "structure_is_from": "Alexandria"}], "energy_above_that_mixture_meV_per_atom": -37}, "structure": {"cell": {"a": 5.742, "c": 8.378}, "sites": [["Pd", "4e", 0, 0, 0.2555], ["Pt", "8h", 0.2556, 0.2556, 0], ["In", "4d", 0, 0.5, 0.25], ["B", "2a", 0, 0, 0]], "relaxed_in": "r²SCAN", "before_relaxation": {"source": "a calculated one from the Alexandria database", "space_group": "I4/mmm", "cell": {"a": 5.796, "c": 8.456}, "sites": [["Pd", "4e", 0, 0, 0.2553], ["Pt", "8h", 0.2557, 0.2557, 0], ["In", "4d", 0, 0.5, 0.25], ["B", "2a", 0, 0, 0]]}}, "notes_on_the_results": {"notes": ["The formation energy is relative to fcc Pd (ferromagnetic in r²SCAN, unlike the real metal; the moments lower that metal by about 10 meV per Pd atom), fcc Pt, tetragonal In and α-rhombohedral B.", "The relaxed crystal is itself among the listed phases, one from Alexandria.", "No lower state came from starting with parallel spins."]}, "run_times": {"relaxation_and_ground_state": ["The learned potential PET-MAD, first guess at the structure, which DFT may not use (9 atoms): 16 s on 4 vCPUs (AMD EPYC).", "Our DFT code, r²SCAN single point, 5 runs (9 atoms): from 9 s (75 k-points, spin-polarised) to 14 s (6×6×6 k-mesh, spin-polarised, light settings) on 4 vCPUs (AMD EPYC), summing to 57 s.", "Our DFT code, r²SCAN relaxation (9 atoms, 7×7×7 k-mesh, 4 steps): 8 s on 16 vCPUs (AMD EPYC).", "Our DFT code, r²SCAN single point with band energies (9 atoms, 7×7×7 k-mesh, bands at 153 k-points): 9 s on 16 vCPUs (AMD EPYC).", "Our DFT code, r²SCAN single point with density of states (9 atoms, 5×5×5 k-mesh, 10×10×10 k-mesh for the density of states): 14 s on 4 vCPUs (AMD EPYC).", "Our DFT code, r²SCAN+SOC single point with density of states (9 atoms, 5×5×5 k-mesh, 10×10×10 k-mesh for the density of states): 17 s on 16 vCPUs (AMD EPYC).", "Together these used 15 vCPU-minutes."]}}